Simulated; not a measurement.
{"material": "amorphous Hf₀.₅Si₀.₅O₁.₇₁N₀.₁₉ on GaN", "family": "amorphous insulators on GaN and silicon carbide", "design": {"channel": "GaN", "host": "Hf", "guest": "Si", "share": 0.5, "nitrogen": 0.1}, "what": "one periodic stack of amorphous Hf₀.₅Si₀.₅O₁.₇₁N₀.₁₉ and GaN(0001), with two interfaces", "formula": "Ga120Hf19H18N128O73Si19", "method": "Quenched from the melt with the learned potential PET-MAD, and partly relaxed in r²SCAN with the channel's inner planes held. The barriers use this stack's line-up, HSE06 edges for the channel, and dielectric-dependent PBE0 edges for the vibrating glass. The channel is two mirrored halves, whose backs are capped with hydrogen and face each other across a gap.", "check_against_measurements": {"summary": "Barriers for holes were compared with 18 photoemission values from three groups, mostly of simple oxides on GaN. A change of insulator within one group's values was 0.63 eV off, against 1.03 eV for predicting no change, but among the metal oxides alone it was hardly better than predicting no change. Barriers for electrons failed the same check (1.6 eV off, no better than no change), and oxynitrides, the interface's own dipole and the other properties are unchecked.", "properties": {"barrier for holes": {"bar": "missed, with an error in a change of 0.63 eV, where 0.5 was allowed and predicting no change gives 1.03", "least_change_taken_as_resolved": "0.65 eV"}}, "failed": {"barrier for electrons": "an error in a change of 1.63 eV, against a bar of 0.50 and 1.60 for predicting no change"}}, "known_limit": "Against 12 measured cases on GaN and SiC, ten of this method's conduction edges were within about 0.8 eV, as often high as low. MgO's was about 3 eV too low, and that of an oxide of Al and Ti 1.5 eV too high. So a change in the barrier for electrons between insulators was no better than predicting none.", "caveats": ["By our own rule, a cell is partly crystallised if its cations' strongest Bragg peak is over half a perfect crystal's. Glassy ones have 0.15 to 0.4 of it, and some lie between.", "The hybrid's gaps of these glasses can miss those of real films by about 2 eV either way. Silica's is 9.9 eV against a measured 8.9 (Afanas'ev and Stesmans, 2000), and MgO's barriers on GaN are 2.3 eV for holes and 0.1 for electrons, against a measured 1.2 and 2.8 (Supardan and colleagues, 2019)."], "against_photoemission": "This very pair wasn't compared. In the check's HfO₂ on GaN, the barrier for holes is 0.31 eV above the median of 2 series of measurements (whose values span 1.3 eV). In the check's SiO₂ on GaN, the barrier for holes is within 0.1 eV of the median of 2 series of measurements (whose values span 1.2 eV). Nitrogen moves the valence edge, and this design may miss by another amount.", "quench_ps": 13.8, "partly_crystallised": false, "strongest_bragg_peak_of_the_cations": 0.23, "barriers_ev": {"electrons": 2.109, "holes": 1.083}, "r2scan_gap_at_one_k_point_ev": 1.573, "largest_force_left_ev_angstrom": 0.059, "structure_from_learned_potential": {"lattice_angstrom": [[9.567, 5.524, 0.0], [-9.567, 5.524, 0.0], [0.0, 0.0, 45.186]], "sites_fractional": [["Ga", 0.9975, 0.4936, 0.6184], ["Ga", 0.164, 0.8271, 0.6206], ["Ga", 0.0075, 0.0108, 0.6236], ["Ga", 0.1759, 0.3367, 0.622], ["Ga", 0.3323, 0.6684, 0.618], ["Ga", 0.3401, 0.1653, 0.6248], ["Ga", 0.5018, 0.4982, 0.6205], ["Ga", 0.666, 0.8277, 0.6199], ["Ga", 0.5011, 0.9949, 0.6256], ["Ga", 0.6655, 0.3334, 0.6201], ["Ga", 0.8337, 0.6657, 0.624], ["Ga", 0.8336, 0.1632, 0.6142], ["N", 0.1625, 0.6645, 0.6051], ["N", 0.3331, 0.9935, 0.6089], ["N", 0.1766, 0.1701, 0.6076], ["N", 0.3366, 0.5035, 0.6062], ["N", 0.5013, 0.8343, 0.6062], ["N", 0.4986, 0.3285, 0.6058], ["N", 0.6709, 0.664, 0.6062], ["N", 0.8354, 0.997, 0.6069], ["N", 0.6664, 0.1651, 0.6075], ["N", 0.8338, 0.4994, 0.6066], ["N", 0.0004, 0.8365, 0.6099], ["N", 0.0038, 0.3274, 0.6061], ["Ga", 0.1665, 0.6674, 0.5625], ["Ga", 0.3339, 0.9999, 0.5649], ["Ga", 0.1692, 0.1674, 0.5645], ["Ga", 0.3342, 0.5002, 0.5633], ["Ga", 0.5005, 0.8345, 0.5636], ["Ga", 0.4986, 0.332, 0.5635], ["Ga", 0.6672, 0.6655, 0.5636], ["Ga", 0.8339, 0.998, 0.563], ["Ga", 0.6644, 0.1661, 0.5634], ["Ga", 0.8326, 0.5004, 0.5636], ["Ga", 0.9994, 0.8335, 0.5647], ["Ga", 0.0022, 0.3335, 0.5625], ["N", 0.0, 0.5, 0.5493], ["N", 0.1667, 0.8333, 0.5493], ["N", 0.0, 0.0, 0.5493], ["N", 0.1667, 0.3333, 0.5493], ["N", 0.3333, 0.6667, 0.5493], ["N", 0.3333, 0.1667, 0.5493], ["N", 0.5, 0.5, 0.5493], ["N", 0.6667, 0.8333, 0.5493], ["N", 0.5, 0.0, 0.5493], ["N", 0.6667, 0.3333, 0.5493], ["N", 0.8333, 0.6667, 0.5493], ["N", 0.8333, 0.1667, 0.5493], ["Ga", 0.0, 0.5, 0.506], ["Ga", 0.1667, 0.8333, 0.506], ["Ga", 0.0, 0.0, 0.506], ["Ga", 0.1667, 0.3333, 0.506], ["Ga", 0.3333, 0.6667, 0.506], ["Ga", 0.3333, 0.1667, 0.506], ["Ga", 0.5, 0.5, 0.506], ["Ga", 0.6667, 0.8333, 0.506], ["Ga", 0.5, 0.0, 0.506], ["Ga", 0.6667, 0.3333, 0.506], ["Ga", 0.8333, 0.6667, 0.506], ["Ga", 0.8333, 0.1667, 0.506], ["N", 0.1667, 0.6667, 0.4918], ["N", 0.3333, 1.0, 0.4918], ["N", 0.1667, 0.1667, 0.4918], ["N", 0.3333, 0.5, 0.4918], ["N", 0.5, 0.8333, 0.4918], ["N", 0.5, 0.3333, 0.4918], ["N", 0.6667, 0.6667, 0.4918], ["N", 0.8333, 1.0, 0.4918], ["N", 0.6667, 0.1667, 0.4918], ["N", 0.8333, 0.5, 0.4918], ["N", 0.0, 0.8333, 0.4918], ["N", 1.0, 0.3333, 0.4918], ["Ga", 0.1667, 0.6667, 0.4485], ["Ga", 0.3333, 1.0, 0.4485], ["Ga", 0.1667, 0.1667, 0.4485], ["Ga", 0.3333, 0.5, 0.4485], ["Ga", 0.5, 0.8333, 0.4485], ["Ga", 0.5, 0.3333, 0.4485], ["Ga", 0.6667, 0.6667, 0.4485], ["Ga", 0.8333, 1.0, 0.4485], ["Ga", 0.6667, 0.1667, 0.4485], ["Ga", 0.8333, 0.5, 0.4485], ["Ga", 0.0, 0.8333, 0.4485], ["Ga", 1.0, 0.3333, 0.4485], ["N", 0.0, 0.5, 0.4343], ["N", 0.1667, 0.8333, 0.4343], ["N", 0.0, 0.0, 0.4343], ["N", 0.1667, 0.3333, 0.4343], ["N", 0.3333, 0.6667, 0.4343], ["N", 0.3333, 0.1667, 0.4343], ["N", 0.5, 0.5, 0.4343], ["N", 0.6667, 0.8333, 0.4343], ["N", 0.5, 0.0, 0.4343], ["N", 0.6667, 0.3333, 0.4343], ["N", 0.8333, 0.6667, 0.4343], ["N", 0.8333, 0.1667, 0.4343], ["Ga", 0.0, 0.5, 0.391], ["Ga", 0.1667, 0.8333, 0.391], ["Ga", 0.0, 0.0, 0.391], ["Ga", 0.1667, 0.3333, 0.391], ["Ga", 0.3333, 0.6667, 0.391], ["Ga", 0.3333, 0.1667, 0.391], ["Ga", 0.5, 0.5, 0.391], ["Ga", 0.6667, 0.8333, 0.391], ["Ga", 0.5, 0.0, 0.391], ["Ga", 0.6667, 0.3333, 0.391], ["Ga", 0.8333, 0.6667, 0.391], ["Ga", 0.8333, 0.1667, 0.391], ["N", 0.1667, 0.6667, 0.3769], ["N", 0.3333, 1.0, 0.3769], ["N", 0.1667, 0.1667, 0.3769], ["N", 0.3333, 0.5, 0.3769], ["N", 0.5, 0.8333, 0.3769], ["N", 0.5, 0.3333, 0.3769], ["N", 0.6667, 0.6667, 0.3769], ["N", 0.8333, 1.0, 0.3769], ["N", 0.6667, 0.1667, 0.3769], ["N", 0.8333, 0.5, 0.3769], ["N", 0.0, 0.8333, 0.3769], ["N", 1.0, 0.3333, 0.3769], ["H", 0.3333, 1.0, 0.3543], ["H", 0.1667, 0.1667, 0.3543], ["H", 0.3333, 0.5, 0.3543], ["H", 0.5, 0.8333, 0.3543], ["H", 0.6667, 0.6667, 0.3543], ["H", 0.6667, 0.1667, 0.3543], ["H", 0.8333, 0.5, 0.3543], ["H", 0.0, 0.8333, 0.3543], ["H", 1.0, 0.3333, 0.3543], ["Ga", 0.9979, 0.5078, 0.9967], ["Ga", 0.1624, 0.8421, 0.002], ["Ga", 0.9934, 0.9983, 0.0012], ["Ga", 0.1644, 0.3397, 0.9985], ["Ga", 0.3329, 0.6667, 0.0057], ["Ga", 0.3247, 0.1517, 0.9974], ["Ga", 0.5079, 0.5016, 0.9973], ["Ga", 0.6623, 0.8351, 0.9983], ["Ga", 0.5021, 0.9991, 0.0057], ["Ga", 0.6672, 0.3337, 0.9992], ["Ga", 0.8114, 0.6532, 0.0009], ["Ga", 0.8318, 0.1682, 0.0006], ["N", 0.1636, 0.672, 0.0132], ["N", 0.3343, 0.9997, 0.0161], ["N", 0.1644, 0.1688, 0.0115], ["N", 0.3344, 0.497, 0.0147], ["N", 0.5001, 0.8329, 0.0165], ["N", 0.4922, 0.3252, 0.0114], ["N", 0.6578, 0.6721, 0.0157], ["N", 0.8305, 0.9998, 0.0149], ["N", 0.6681, 0.1688, 0.0159], ["N", 0.8318, 0.4976, 0.0143], ["N", 0.9849, 0.8245, 0.0136], ["N", 0.9989, 0.3409, 0.0125], ["Ga", 0.1649, 0.6667, 0.0574], ["Ga", 0.3336, 0.001, 0.0587], ["Ga", 0.1671, 0.1679, 0.0565], ["Ga", 0.3343, 0.4982, 0.0574], ["Ga", 0.5017, 0.8333, 0.0589], ["Ga", 0.4989, 0.3323, 0.056], ["Ga", 0.6648, 0.6675, 0.0577], ["Ga", 0.832, 0.9992, 0.0575], ["Ga", 0.6682, 0.1682, 0.0583], ["Ga", 0.8335, 0.4993, 0.0572], ["Ga", 0.9967, 0.8316, 0.0574], ["Ga", 0.0001, 0.3349, 0.0564], ["N", 0.0, 0.5, 0.0716], ["N", 0.1667, 0.8333, 0.0716], ["N", 0.0, 0.0, 0.0716], ["N", 0.1667, 0.3333, 0.0716], ["N", 0.3333, 0.6667, 0.0716], ["N", 0.3333, 0.1667, 0.0716], ["N", 0.5, 0.5, 0.0716], ["N", 0.6667, 0.8333, 0.0716], ["N", 0.5, 0.0, 0.0716], ["N", 0.6667, 0.3333, 0.0716], ["N", 0.8333, 0.6667, 0.0716], ["N", 0.8333, 0.1667, 0.0716], ["Ga", 0.0, 0.5, 0.115], ["Ga", 0.1667, 0.8333, 0.115], ["Ga", 0.0, 0.0, 0.115], ["Ga", 0.1667, 0.3333, 0.115], ["Ga", 0.3333, 0.6667, 0.115], ["Ga", 0.3333, 0.1667, 0.115], ["Ga", 0.5, 0.5, 0.115], ["Ga", 0.6667, 0.8333, 0.115], ["Ga", 0.5, 0.0, 0.115], ["Ga", 0.6667, 0.3333, 0.115], ["Ga", 0.8333, 0.6667, 0.115], ["Ga", 0.8333, 0.1667, 0.115], ["N", 0.1667, 0.6667, 0.1291], ["N", 0.3333, 1.0, 0.1291], ["N", 0.1667, 0.1667, 0.1291], ["N", 0.3333, 0.5, 0.1291], ["N", 0.5, 0.8333, 0.1291], ["N", 0.5, 0.3333, 0.1291], ["N", 0.6667, 0.6667, 0.1291], ["N", 0.8333, 1.0, 0.1291], ["N", 0.6667, 0.1667, 0.1291], ["N", 0.8333, 0.5, 0.1291], ["N", 0.0, 0.8333, 0.1291], ["N", 1.0, 0.3333, 0.1291], ["Ga", 0.1667, 0.6667, 0.1724], ["Ga", 0.3333, 1.0, 0.1724], ["Ga", 0.1667, 0.1667, 0.1724], ["Ga", 0.3333, 0.5, 0.1724], ["Ga", 0.5, 0.8333, 0.1724], ["Ga", 0.5, 0.3333, 0.1724], ["Ga", 0.6667, 0.6667, 0.1724], ["Ga", 0.8333, 1.0, 0.1724], ["Ga", 0.6667, 0.1667, 0.1724], ["Ga", 0.8333, 0.5, 0.1724], ["Ga", 0.0, 0.8333, 0.1724], ["Ga", 1.0, 0.3333, 0.1724], ["N", 0.0, 0.5, 0.1866], ["N", 0.1667, 0.8333, 0.1866], ["N", 0.0, 0.0, 0.1866], ["N", 0.1667, 0.3333, 0.1866], ["N", 0.3333, 0.6667, 0.1866], ["N", 0.3333, 0.1667, 0.1866], ["N", 0.5, 0.5, 0.1866], ["N", 0.6667, 0.8333, 0.1866], ["N", 0.5, 0.0, 0.1866], ["N", 0.6667, 0.3333, 0.1866], ["N", 0.8333, 0.6667, 0.1866], ["N", 0.8333, 0.1667, 0.1866], ["Ga", 0.0, 0.5, 0.2299], ["Ga", 0.1667, 0.8333, 0.2299], ["Ga", 0.0, 0.0, 0.2299], ["Ga", 0.1667, 0.3333, 0.2299], ["Ga", 0.3333, 0.6667, 0.2299], ["Ga", 0.3333, 0.1667, 0.2299], ["Ga", 0.5, 0.5, 0.2299], ["Ga", 0.6667, 0.8333, 0.2299], ["Ga", 0.5, 0.0, 0.2299], ["Ga", 0.6667, 0.3333, 0.2299], ["Ga", 0.8333, 0.6667, 0.2299], ["Ga", 0.8333, 0.1667, 0.2299], ["N", 0.1667, 0.6667, 0.2441], ["N", 0.3333, 1.0, 0.2441], ["N", 0.1667, 0.1667, 0.2441], ["N", 0.3333, 0.5, 0.2441], ["N", 0.5, 0.8333, 0.2441], ["N", 0.5, 0.3333, 0.2441], ["N", 0.6667, 0.6667, 0.2441], ["N", 0.8333, 1.0, 0.2441], ["N", 0.6667, 0.1667, 0.2441], ["N", 0.8333, 0.5, 0.2441], ["N", 0.0, 0.8333, 0.2441], ["N", 1.0, 0.3333, 0.2441], ["H", 0.3333, 1.0, 0.2666], ["H", 0.1667, 0.1667, 0.2666], ["H", 0.3333, 0.5, 0.2666], ["H", 0.5, 0.8333, 0.2666], ["H", 0.6667, 0.6667, 0.2666], ["H", 0.6667, 0.1667, 0.2666], ["H", 0.8333, 0.5, 0.2666], ["H", 0.0, 0.8333, 0.2666], ["H", 1.0, 0.3333, 0.2666], ["O", 0.3557, 0.6655, 0.965], ["Hf", 0.4717, 0.8246, 0.9351], ["O", 0.3956, 0.1556, 0.7334], ["O", 0.2525, 0.7938, 0.7335], ["N", 0.5208, 0.9965, 0.6667], ["O", 0.7562, 0.9483, 0.8481], ["O", 0.5038, 0.497, 0.8291], ["O", 0.8164, 0.0254, 0.9101], ["O", 0.5109, 0.9959, 0.9644], ["O", 0.44, 0.4802, 0.955], ["O", 0.5841, 0.5827, 0.891], ["O", 0.5583, 0.0894, 0.9127], ["Si", 0.9378, 0.6796, 0.8662], ["Si", 0.0769, 0.9464, 0.9429], ["Si", 0.2293, 0.2655, 0.8538], ["N", 0.1547, 0.0096, 0.8222], ["O", 0.0694, 0.1557, 0.8607], ["O", 0.7971, 0.5417, 0.8572], ["Hf", 0.1062, 0.2014, 0.6946], ["Hf", 0.9865, 0.3735, 0.787], ["O", 0.1099, 0.5961, 0.7704], ["Hf", 0.3814, 0.0784, 0.8305], ["N", 0.5731, 0.2636, 0.8358], ["Si", 0.8424, 0.2476, 0.723], ["O", 0.7938, 0.5325, 0.9202], ["O", 0.8909, 0.78, 0.8091], ["Hf", 0.3504, 0.9638, 0.7561], ["Si", 0.3724, 0.4536, 0.6834], ["Hf", 0.7708, 0.4669, 0.7388], ["O", 0.6296, 0.31, 0.7639], ["Si", 0.6188, 0.9772, 0.7413], ["O", 0.396, 0.127, 0.7871], ["Hf", 0.2644, 0.6486, 0.8125], ["O", 0.0911, 0.4829, 0.8214], ["O", 0.2964, 0.4151, 0.8695], ["O", 0.3399, 0.972, 0.8701], ["O", 0.9044, 0.3795, 0.7467], ["O", 0.1736, 0.3906, 0.9585], ["O", 0.6638, 0.7616, 0.7889], ["Si", 0.3901, 0.4359, 0.8017], ["N", 0.1334, 0.9273, 0.7621], ["N", 0.5099, 0.4809, 0.6613], ["O", 0.0273, 0.0769, 0.661], ["O", 0.9324, 0.038, 0.8014], ["Hf", 0.518, 0.1532, 0.6886], ["O", 0.3331, 0.2014, 0.8626], ["O", 0.3041, 0.33, 0.708], ["O", 0.3066, 0.6917, 0.6586], ["N", 0.9628, 0.6318, 0.7214], ["O", 0.0886, 0.2867, 0.7731], ["Hf", 0.3707, 0.1184, 0.9027], ["Hf", 0.9561, 0.9683, 0.8419], ["O", 0.9784, 0.7791, 0.941], ["Hf", 0.4372, 0.6216, 0.8721], ["O", 0.1688, 0.0288, 0.9146], ["O", 0.0643, 0.0843, 0.7347], ["Hf", 0.228, 0.7726, 0.8827], ["Si", 0.964, 0.7138, 0.689], ["O", 0.6791, 0.2858, 0.9601], ["O", 0.724, 0.273, 0.7083], ["O", 0.6517, 0.8131, 0.6594], ["Si", 0.1503, 0.6116, 0.6736], ["Si", 0.6581, 0.4905, 0.6745], ["O", 0.8027, 0.2548, 0.8072], ["Hf", 0.5104, 0.8048, 0.6844], ["O", 0.3659, 0.1495, 0.6643], ["Si", 0.7883, 0.7359, 0.7791], ["O", 0.2222, 0.3727, 0.6621], ["Hf", 0.6903, 0.0295, 0.8807], ["Hf", 0.1105, 0.1252, 0.7819], ["O", 0.1528, 0.5662, 0.7076], ["Hf", 0.6058, 0.4922, 0.9288], ["Si", 0.5569, 0.1433, 0.9468], ["O", 0.2966, 0.8303, 0.9227], ["O", 0.2936, 0.8545, 0.803], ["O", 0.7749, 0.1089, 0.7443], ["O", 0.0127, 0.8726, 0.701], ["O", 0.4197, 0.3659, 0.773], ["O", 0.8394, 0.1429, 0.9611], ["O", 0.7677, 0.2213, 0.8654], ["O", 0.6414, 0.4706, 0.7099], ["O", 0.4758, 0.7409, 0.8319], ["Si", 0.6924, 0.21, 0.8337], ["O", 0.864, 0.8352, 0.7506], ["O", 0.5264, 0.3265, 0.9007], ["Si", 0.113, 0.6402, 0.7345], ["O", 0.6146, 0.8552, 0.7224], ["O", 0.5243, 0.8319, 0.8916], ["O", 0.0213, 0.6573, 0.897], ["O", 0.5419, 0.9351, 0.7741], ["N", 0.8199, 0.6344, 0.6661], ["O", 0.5106, 0.0191, 0.7257], ["Si", 0.0176, 0.9164, 0.7355], ["Si", 0.9499, 0.6245, 0.9316], ["N", 0.6638, 0.8552, 0.9561], ["O", 0.0755, 0.7248, 0.8452], ["O", 0.2543, 0.2915, 0.8169], ["O", 0.9647, 0.9955, 0.9559], ["O", 0.0302, 0.4784, 0.6571], ["O", 0.6828, 0.5454, 0.9707], ["O", 0.3431, 0.5452, 0.7923], ["O", 0.5739, 0.0355, 0.8329], ["O", 0.4171, 0.1612, 0.9475], ["O", 0.7569, 0.5825, 0.7713], ["Hf", 0.628, 0.8929, 0.8108], ["O", 0.2675, 0.6482, 0.8605], ["Si", 0.8144, 0.0014, 0.9455], ["Si", 0.3171, 0.5182, 0.9471], ["Si", 0.4687, 0.2557, 0.7623], ["O", 0.1779, 0.9748, 0.9715], ["O", 0.0042, 0.564, 0.957], ["O", 0.6532, 0.3448, 0.6611], ["O", 0.9243, 0.8157, 0.8713], ["Hf", 0.5927, 0.4272, 0.8588], ["O", 0.3551, 0.5988, 0.9153], ["Hf", 0.092, 0.8289, 0.8027], ["O", 0.9601, 0.2484, 0.7026], ["O", 0.4142, 0.6029, 0.6969], ["O", 0.1048, 0.7382, 0.6684]]}, "structure_after_r2scan": {"lattice_angstrom": [[9.567, 5.524, 0.0], [-9.567, 5.524, 0.0], [0.0, 0.0, 45.186]], "sites_fractional": [["Ga", 0.9988, 0.4941, 0.6185], ["Ga", 0.1653, 0.8279, 0.6208], ["Ga", 0.0082, 0.0122, 0.6236], ["Ga", 0.1767, 0.3376, 0.6219], ["Ga", 0.3335, 0.6697, 0.6183], ["Ga", 0.3407, 0.1655, 0.6243], ["Ga", 0.5022, 0.4985, 0.6206], ["Ga", 0.6659, 0.8279, 0.6201], ["Ga", 0.5021, 0.9961, 0.6248], ["Ga", 0.6664, 0.3344, 0.6199], ["Ga", 0.8347, 0.6663, 0.624], ["Ga", 0.8341, 0.1637, 0.6149], ["N", 0.1637, 0.6652, 0.6052], ["N", 0.3332, 0.994, 0.6085], ["N", 0.1772, 0.1713, 0.6075], ["N", 0.3376, 0.5046, 0.6062], ["N", 0.5019, 0.8343, 0.606], ["N", 0.4996, 0.3296, 0.6057], ["N", 0.6717, 0.6646, 0.6064], ["N", 0.8354, 0.9973, 0.607], ["N", 0.6678, 0.1669, 0.6072], ["N", 0.8352, 0.5005, 0.6067], ["N", 0.0015, 0.8374, 0.6101], ["N", 0.0045, 0.328, 0.6062], ["Ga", 0.1667, 0.6674, 0.5626], ["Ga", 0.3337, 0.9998, 0.5648], ["Ga", 0.1693, 0.1677, 0.5645], ["Ga", 0.3344, 0.5005, 0.5634], ["Ga", 0.5004, 0.8344, 0.5635], ["Ga", 0.4987, 0.3322, 0.5635], ["Ga", 0.6674, 0.6657, 0.5638], ["Ga", 0.8338, 0.9981, 0.5632], ["Ga", 0.6649, 0.1665, 0.5634], ["Ga", 0.8329, 0.5006, 0.5637], ["Ga", 0.9997, 0.8337, 0.5649], ["Ga", 0.0021, 0.3334, 0.5628], ["N", 0.0, 0.5, 0.5493], ["N", 0.1667, 0.8333, 0.5493], ["N", 0.0, 0.0, 0.5493], ["N", 0.1667, 0.3333, 0.5493], ["N", 0.3333, 0.6667, 0.5493], ["N", 0.3333, 0.1667, 0.5493], ["N", 0.5, 0.5, 0.5493], ["N", 0.6667, 0.8333, 0.5493], ["N", 0.5, 0.0, 0.5493], ["N", 0.6667, 0.3333, 0.5493], ["N", 0.8333, 0.6667, 0.5493], ["N", 0.8333, 0.1667, 0.5493], ["Ga", 0.0, 0.5, 0.506], ["Ga", 0.1667, 0.8333, 0.506], ["Ga", 0.0, 0.0, 0.506], ["Ga", 0.1667, 0.3333, 0.506], ["Ga", 0.3333, 0.6667, 0.506], ["Ga", 0.3333, 0.1667, 0.506], ["Ga", 0.5, 0.5, 0.506], ["Ga", 0.6667, 0.8333, 0.506], ["Ga", 0.5, 0.0, 0.506], ["Ga", 0.6667, 0.3333, 0.506], ["Ga", 0.8333, 0.6667, 0.506], ["Ga", 0.8333, 0.1667, 0.506], ["N", 0.1667, 0.6667, 0.4918], ["N", 0.3333, 1.0, 0.4918], ["N", 0.1667, 0.1667, 0.4918], ["N", 0.3333, 0.5, 0.4918], ["N", 0.5, 0.8333, 0.4918], ["N", 0.5, 0.3333, 0.4918], ["N", 0.6667, 0.6667, 0.4918], ["N", 0.8333, 1.0, 0.4918], ["N", 0.6667, 0.1667, 0.4918], ["N", 0.8333, 0.5, 0.4918], ["N", 0.0, 0.8333, 0.4918], ["N", 1.0, 0.3333, 0.4918], ["Ga", 0.1667, 0.6667, 0.4485], ["Ga", 0.3333, 1.0, 0.4485], ["Ga", 0.1667, 0.1667, 0.4485], ["Ga", 0.3333, 0.5, 0.4485], ["Ga", 0.5, 0.8333, 0.4485], ["Ga", 0.5, 0.3333, 0.4485], ["Ga", 0.6667, 0.6667, 0.4485], ["Ga", 0.8333, 1.0, 0.4485], ["Ga", 0.6667, 0.1667, 0.4485], ["Ga", 0.8333, 0.5, 0.4485], ["Ga", 0.0, 0.8333, 0.4485], ["Ga", 1.0, 0.3333, 0.4485], ["N", 0.0, 0.5, 0.4343], ["N", 0.1667, 0.8333, 0.4343], ["N", 0.0, 0.0, 0.4343], ["N", 0.1667, 0.3333, 0.4343], ["N", 0.3333, 0.6667, 0.4343], ["N", 0.3333, 0.1667, 0.4343], ["N", 0.5, 0.5, 0.4343], ["N", 0.6667, 0.8333, 0.4343], ["N", 0.5, 0.0, 0.4343], ["N", 0.6667, 0.3333, 0.4343], ["N", 0.8333, 0.6667, 0.4343], ["N", 0.8333, 0.1667, 0.4343], ["Ga", 0.0, 0.5, 0.391], ["Ga", 0.1667, 0.8333, 0.391], ["Ga", 0.0, 0.0, 0.391], ["Ga", 0.1667, 0.3333, 0.391], ["Ga", 0.3333, 0.6667, 0.391], ["Ga", 0.3333, 0.1667, 0.391], ["Ga", 0.5, 0.5, 0.391], ["Ga", 0.6667, 0.8333, 0.391], ["Ga", 0.5, 0.0, 0.391], ["Ga", 0.6667, 0.3333, 0.391], ["Ga", 0.8333, 0.6667, 0.391], ["Ga", 0.8333, 0.1667, 0.391], ["N", 0.1667, 0.6667, 0.3769], ["N", 0.3333, 1.0, 0.3769], ["N", 0.1667, 0.1667, 0.3769], ["N", 0.3333, 0.5, 0.3769], ["N", 0.5, 0.8333, 0.3769], ["N", 0.5, 0.3333, 0.3769], ["N", 0.6667, 0.6667, 0.3769], ["N", 0.8333, 1.0, 0.3769], ["N", 0.6667, 0.1667, 0.3769], ["N", 0.8333, 0.5, 0.3769], ["N", 0.0, 0.8333, 0.3769], ["N", 1.0, 0.3333, 0.3769], ["H", 0.3333, 1.0, 0.3543], ["H", 0.1667, 0.1667, 0.3543], ["H", 0.3333, 0.5, 0.3543], ["H", 0.5, 0.8333, 0.3543], ["H", 0.6667, 0.6667, 0.3543], ["H", 0.6667, 0.1667, 0.3543], ["H", 0.8333, 0.5, 0.3543], ["H", 0.0, 0.8333, 0.3543], ["H", 1.0, 0.3333, 0.3543], ["Ga", 0.9975, 0.509, 0.9961], ["Ga", 0.1623, 0.8412, 0.0015], ["Ga", 0.9951, 0.9977, 0.0009], ["Ga", 0.1649, 0.3388, 0.9983], ["Ga", 0.3323, 0.6665, 0.0059], ["Ga", 0.3329, 0.158, 0.9949], ["Ga", 0.5089, 0.5035, 0.9977], ["Ga", 0.6634, 0.8354, 0.9982], ["Ga", 0.5013, 0.9994, 0.0054], ["Ga", 0.6686, 0.3336, 0.9999], ["Ga", 0.8134, 0.6557, 0.0004], ["Ga", 0.8328, 0.1681, 0.0002], ["N", 0.1633, 0.6717, 0.0132], ["N", 0.3343, 0.0024, 0.0154], ["N", 0.1679, 0.1681, 0.0103], ["N", 0.3342, 0.4972, 0.0147], ["N", 0.5002, 0.8335, 0.0162], ["N", 0.4966, 0.3299, 0.0118], ["N", 0.6584, 0.6722, 0.0158], ["N", 0.8324, 0.0005, 0.0148], ["N", 0.6688, 0.1675, 0.0159], ["N", 0.8325, 0.4991, 0.0141], ["N", 0.9857, 0.8253, 0.014], ["N", 0.9996, 0.3416, 0.0122], ["Ga", 0.1644, 0.6667, 0.0573], ["Ga", 0.3334, 0.0015, 0.0581], ["Ga", 0.1681, 0.1677, 0.056], ["Ga", 0.3342, 0.4981, 0.0575], ["Ga", 0.5018, 0.8336, 0.0587], ["Ga", 0.4991, 0.3328, 0.0559], ["Ga", 0.665, 0.6676, 0.0578], ["Ga", 0.8323, 0.9994, 0.0574], ["Ga", 0.6682, 0.1679, 0.0582], ["Ga", 0.8336, 0.4997, 0.0571], ["Ga", 0.9966, 0.8315, 0.0574], ["Ga", 0.0, 0.3351, 0.0563], ["N", 0.0, 0.5, 0.0716], ["N", 0.1667, 0.8333, 0.0716], ["N", 0.0, 0.0, 0.0716], ["N", 0.1667, 0.3333, 0.0716], ["N", 0.3333, 0.6667, 0.0716], ["N", 0.3333, 0.1667, 0.0716], ["N", 0.5, 0.5, 0.0716], ["N", 0.6667, 0.8333, 0.0716], ["N", 0.5, 0.0, 0.0716], ["N", 0.6667, 0.3333, 0.0716], ["N", 0.8333, 0.6667, 0.0716], ["N", 0.8333, 0.1667, 0.0716], ["Ga", 0.0, 0.5, 0.115], ["Ga", 0.1667, 0.8333, 0.115], ["Ga", 0.0, 0.0, 0.115], ["Ga", 0.1667, 0.3333, 0.115], ["Ga", 0.3333, 0.6667, 0.115], ["Ga", 0.3333, 0.1667, 0.115], ["Ga", 0.5, 0.5, 0.115], ["Ga", 0.6667, 0.8333, 0.115], ["Ga", 0.5, 0.0, 0.115], ["Ga", 0.6667, 0.3333, 0.115], ["Ga", 0.8333, 0.6667, 0.115], ["Ga", 0.8333, 0.1667, 0.115], ["N", 0.1667, 0.6667, 0.1291], ["N", 0.3333, 1.0, 0.1291], ["N", 0.1667, 0.1667, 0.1291], ["N", 0.3333, 0.5, 0.1291], ["N", 0.5, 0.8333, 0.1291], ["N", 0.5, 0.3333, 0.1291], ["N", 0.6667, 0.6667, 0.1291], ["N", 0.8333, 1.0, 0.1291], ["N", 0.6667, 0.1667, 0.1291], ["N", 0.8333, 0.5, 0.1291], ["N", 0.0, 0.8333, 0.1291], ["N", 1.0, 0.3333, 0.1291], ["Ga", 0.1667, 0.6667, 0.1724], ["Ga", 0.3333, 1.0, 0.1724], ["Ga", 0.1667, 0.1667, 0.1724], ["Ga", 0.3333, 0.5, 0.1724], ["Ga", 0.5, 0.8333, 0.1724], ["Ga", 0.5, 0.3333, 0.1724], ["Ga", 0.6667, 0.6667, 0.1724], ["Ga", 0.8333, 1.0, 0.1724], ["Ga", 0.6667, 0.1667, 0.1724], ["Ga", 0.8333, 0.5, 0.1724], ["Ga", 0.0, 0.8333, 0.1724], ["Ga", 1.0, 0.3333, 0.1724], ["N", 0.0, 0.5, 0.1866], ["N", 0.1667, 0.8333, 0.1866], ["N", 0.0, 0.0, 0.1866], ["N", 0.1667, 0.3333, 0.1866], ["N", 0.3333, 0.6667, 0.1866], ["N", 0.3333, 0.1667, 0.1866], ["N", 0.5, 0.5, 0.1866], ["N", 0.6667, 0.8333, 0.1866], ["N", 0.5, 0.0, 0.1866], ["N", 0.6667, 0.3333, 0.1866], ["N", 0.8333, 0.6667, 0.1866], ["N", 0.8333, 0.1667, 0.1866], ["Ga", 0.0, 0.5, 0.2299], ["Ga", 0.1667, 0.8333, 0.2299], ["Ga", 0.0, 0.0, 0.2299], ["Ga", 0.1667, 0.3333, 0.2299], ["Ga", 0.3333, 0.6667, 0.2299], ["Ga", 0.3333, 0.1667, 0.2299], ["Ga", 0.5, 0.5, 0.2299], ["Ga", 0.6667, 0.8333, 0.2299], ["Ga", 0.5, 0.0, 0.2299], ["Ga", 0.6667, 0.3333, 0.2299], ["Ga", 0.8333, 0.6667, 0.2299], ["Ga", 0.8333, 0.1667, 0.2299], ["N", 0.1667, 0.6667, 0.2441], ["N", 0.3333, 1.0, 0.2441], ["N", 0.1667, 0.1667, 0.2441], ["N", 0.3333, 0.5, 0.2441], ["N", 0.5, 0.8333, 0.2441], ["N", 0.5, 0.3333, 0.2441], ["N", 0.6667, 0.6667, 0.2441], ["N", 0.8333, 1.0, 0.2441], ["N", 0.6667, 0.1667, 0.2441], ["N", 0.8333, 0.5, 0.2441], ["N", 0.0, 0.8333, 0.2441], ["N", 1.0, 0.3333, 0.2441], ["H", 0.3333, 1.0, 0.2666], ["H", 0.1667, 0.1667, 0.2666], ["H", 0.3333, 0.5, 0.2666], ["H", 0.5, 0.8333, 0.2666], ["H", 0.6667, 0.6667, 0.2666], ["H", 0.6667, 0.1667, 0.2666], ["H", 0.8333, 0.5, 0.2666], ["H", 0.0, 0.8333, 0.2666], ["H", 1.0, 0.3333, 0.2666], ["O", 0.3527, 0.665, 0.9651], ["Hf", 0.4668, 0.826, 0.9357], ["O", 0.408, 0.1545, 0.7325], ["O", 0.2555, 0.7908, 0.734], ["N", 0.5248, 0.9994, 0.6656], ["O", 0.7652, 0.9497, 0.8466], ["O", 0.5171, 0.4892, 0.8228], ["O", 0.8261, 0.0227, 0.9101], ["O", 0.504, 0.9973, 0.9636], ["O", 0.4443, 0.4849, 0.9562], ["O", 0.598, 0.6053, 0.8881], ["O", 0.5345, 0.1056, 0.9132], ["Si", 0.9318, 0.6758, 0.8641], ["Si", 0.0674, 0.9332, 0.9418], ["Si", 0.2373, 0.2774, 0.8513], ["N", 0.1634, 0.0119, 0.8215], ["O", 0.0793, 0.1671, 0.8594], ["O", 0.7885, 0.5414, 0.8553], ["Hf", 0.1075, 0.207, 0.6941], ["Hf", 0.9905, 0.3728, 0.7871], ["O", 0.109, 0.5954, 0.7709], ["Hf", 0.3878, 0.079, 0.8305], ["N", 0.577, 0.2617, 0.8384], ["Si", 0.8426, 0.249, 0.7235], ["O", 0.7821, 0.5139, 0.9183], ["O", 0.8995, 0.7889, 0.8074], ["Hf", 0.3577, 0.9629, 0.7558], ["Si", 0.3746, 0.457, 0.6836], ["Hf", 0.772, 0.4689, 0.7389], ["O", 0.6333, 0.3175, 0.7653], ["Si", 0.6224, 0.9739, 0.741], ["O", 0.4018, 0.1279, 0.7867], ["Hf", 0.2693, 0.6481, 0.8119], ["O", 0.1047, 0.477, 0.8214], ["O", 0.3158, 0.4326, 0.865], ["O", 0.3313, 0.9796, 0.8711], ["O", 0.9047, 0.3806, 0.7472], ["O", 0.1756, 0.3888, 0.9581], ["O", 0.6745, 0.7753, 0.7871], ["Si", 0.3944, 0.438, 0.7982], ["N", 0.1421, 0.9321, 0.7609], ["N", 0.5116, 0.483, 0.6614], ["O", 0.0266, 0.0807, 0.6608], ["O", 0.9488, 0.0494, 0.8005], ["Hf", 0.5194, 0.1534, 0.6879], ["O", 0.3413, 0.2146, 0.8606], ["O", 0.3061, 0.3328, 0.7079], ["O", 0.3079, 0.6935, 0.6588], ["N", 0.965, 0.6327, 0.7215], ["O", 0.0918, 0.2904, 0.7709], ["Hf", 0.365, 0.1332, 0.9025], ["Hf", 0.9709, 0.9772, 0.8404], ["O", 0.9587, 0.7695, 0.9367], ["Hf", 0.4427, 0.6376, 0.873], ["O", 0.1625, 0.0255, 0.9146], ["O", 0.0742, 0.0899, 0.7332], ["Hf", 0.2181, 0.7778, 0.8818], ["Si", 0.966, 0.7142, 0.6891], ["O", 0.6731, 0.284, 0.961], ["O", 0.7229, 0.2723, 0.7089], ["O", 0.6471, 0.8121, 0.6595], ["Si", 0.1516, 0.6113, 0.6739], ["Si", 0.6591, 0.4913, 0.6747], ["O", 0.808, 0.2556, 0.8085], ["Hf", 0.5124, 0.809, 0.6855], ["O", 0.3673, 0.1504, 0.6637], ["Si", 0.7967, 0.7451, 0.7777], ["O", 0.2242, 0.3767, 0.662], ["Hf", 0.7058, 0.0267, 0.8794], ["Hf", 0.1246, 0.1346, 0.7803], ["O", 0.1526, 0.5646, 0.7079], ["Hf", 0.6125, 0.5188, 0.9273], ["Si", 0.5422, 0.1485, 0.948], ["O", 0.2871, 0.8135, 0.9219], ["O", 0.2987, 0.8556, 0.8029], ["O", 0.775, 0.11, 0.7446], ["O", 0.0192, 0.875, 0.7001], ["O", 0.4064, 0.3547, 0.7695], ["O", 0.8419, 0.1418, 0.9608], ["O", 0.7738, 0.2187, 0.8666], ["O", 0.6419, 0.4695, 0.71], ["O", 0.4824, 0.7387, 0.8315], ["Si", 0.6978, 0.2117, 0.8352], ["O", 0.8731, 0.8429, 0.7492], ["O", 0.5065, 0.3436, 0.9027], ["Si", 0.1138, 0.639, 0.7349], ["O", 0.6251, 0.8539, 0.7227], ["O", 0.5324, 0.8448, 0.8931], ["O", 0.0109, 0.6489, 0.8952], ["O", 0.5427, 0.9355, 0.7736], ["N", 0.8215, 0.6349, 0.6662], ["O", 0.5109, 0.0062, 0.7237], ["Si", 0.0268, 0.9222, 0.7344], ["Si", 0.9376, 0.6144, 0.9297], ["N", 0.6617, 0.855, 0.9558], ["O", 0.0688, 0.7168, 0.8431], ["O", 0.2574, 0.2977, 0.8146], ["O", 0.9621, 0.9884, 0.9564], ["O", 0.0316, 0.4792, 0.6571], ["O", 0.6962, 0.5652, 0.9685], ["O", 0.3523, 0.5522, 0.7899], ["O", 0.579, 0.036, 0.8334], ["O", 0.4038, 0.1686, 0.9522], ["O", 0.7611, 0.5902, 0.7701], ["Hf", 0.6307, 0.8948, 0.8104], ["O", 0.2751, 0.6658, 0.8603], ["Si", 0.8156, 0.9993, 0.9456], ["Si", 0.3193, 0.5185, 0.9476], ["Si", 0.4718, 0.2546, 0.7616], ["O", 0.1685, 0.9491, 0.969], ["O", 0.9981, 0.5647, 0.9563], ["O", 0.654, 0.3455, 0.6609], ["O", 0.9303, 0.8186, 0.8693], ["Hf", 0.5829, 0.4277, 0.8577], ["O", 0.361, 0.5965, 0.9156], ["Hf", 0.0982, 0.831, 0.8015], ["O", 0.9589, 0.2499, 0.7027], ["O", 0.415, 0.6061, 0.697], ["O", 0.1057, 0.737, 0.6684]]}, "definitions": "The barrier for holes is the channel's valence edge less the insulator's, and that for electrons is the insulator's conduction edge less the channel's. By our own rule, the glass's valence edge passes over one filled level for every 20 anions, which in oxides usually puts it 0.2 to 0.7 eV under the highest, and with nitrogen can put it further. Its conduction edge passes over up to as many empty levels that are spread over fewer than ten atoms.", "run_times": ["r²SCAN and HSE06 on the channel's crystal (4 atoms): 11 s on 16 vCPUs (Intel Xeon).", "melt, quench and vibrations of the glass with PET-MAD, 6 runs (110 atoms): 925 to 1,493 s each on 4 vCPUs (Intel Xeon).", "r²SCAN relaxation of the glass in the DFT code, 6 runs (110 atoms): 160 to 501 s each on 16 vCPUs (AMD EPYC).", "levels of the glass in the DFT code, once with HSE06 and twice with dielectric-dependent PBE0, 6 runs (110 atoms): 530 to 707 s each on 16 vCPUs (AMD EPYC, Intel Xeon).", "melt and quench of the insulator on the channel with PET-MAD, 10 runs (287 atoms): 1,069 to 3,709 s each on 16 vCPUs (AMD EPYC, Intel Xeon).", "r²SCAN relaxation of the stack in the DFT code, 10 runs (377 atoms): 346 to 1,302 s each on 16 vCPUs (AMD EPYC, Intel Xeon)."]}